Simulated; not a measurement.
{"formula": "Sr2PdAuGa4", "space_group": "Amm2", "property": "optical response and colour of a metal", "method": {"name": "r²SCAN", "program": "dft", "known_error": "In our tests on 21 metals, its reflectance near 633 nm missed the measured one by 4 percentage points in the median, but by 19 to 28 in copper, TiN and AuAl₂, and in an earlier test by 38 in VN."}, "notes": ["The spectrum is that of independent particles, without local fields or spin–orbit coupling. The free electrons' damping isn't calculated, but taken as 0.1 eV. The transitions between bands are smeared by 0.1 eV, and their lifetimes, which would smooth peaks and dips, are left out.", "A reflectance is a flat surface's at normal incidence, and the colour is that of its mirror reflection in daylight. They and ε are means over polarisations. The film is free-standing and has that mean ε, and the sunlight is AM1.5G. The sphere is far smaller than the wavelength, and a value for a range is a mean over photon energy. The dip is the lowest clear local minimum from 390 to 750 nm, and its place is only rough.", "The lowest plasmon is taken as the first energy at which ε₁ rises through zero with an ε₂ under 2, or under 5 if that zero is sharp. The strongest peak of energy loss can lie far higher. Over 8 eV ε₁ often grazes zero, so the plasmon can be many eV wide, and another zero could have counted. Its energy hasn't been tested against measurement."], "structure": {"cell": {"a": 7.273, "b": 4.273, "c": 11.403}, "sites": [["Sr", "2a", 0, 0, 0], ["Sr", "2b", 0.5, 0, 0.1142], ["Pd", "2a", 0, 0, 0.2749], ["Au", "2b", 0.5, 0, 0.8359], ["Ga", "4c", 0.1851, 0, 0.7187], ["Ga", "4c", 0.3031, 0, 0.393]], "relaxed_in": "r²SCAN", "starting_structure": "a calculated one from the Open Quantum Materials Database"}, "values": {"unscreened_plasma_energy_of_free_electrons_eV": 4.49, "least_unscreened_plasma_energy_over_polarisations_eV": 3.73, "polarisation_of_plasmon_and_onset": "along b", "lowest_plasmon_eV": 12.22, "interband_onset_eV": null, "reflectance_percent": {"450 nm": 50, "550 nm": 45, "633 nm": 57, "650 nm": 60}, "permittivity_at_633_nm": {"ε1": -5.9, "ε2": 11}, "dip_in_reflectance": {"wavelength_nm": 530, "reflectance_percent": 44}, "interband_ε2": {"0.5 eV": 61, "0.75 eV": 42, "1 eV": 31, "1.25 eV": 26, "1.5 eV": 20, "2 eV": 10, "3 eV": 11, "5 eV": 4.4}, "plasmonic_quality_−ε1/ε2_at_633_nm": 0.53, "colour_CIELAB": {"L*": 75, "a*": 9, "b*": -2, "C*": 9}, "sunlight_absorbed_by_an_opaque_piece_percent": 39, "daylight_through_a_10_nm_film_percent": 38, "width_of_hyperbolic_range_eV": 0.0, "absorption_of_a_small_sphere_in_water_um2_per_um3": {"400 to 700 nm": 22, "700 to 1350 nm": 5.7}, "mean_interband_ε2_from_800_to_2500_nm": 34}, "ground_state": {"method": "r²SCAN", "program": "dft", "energy_above_hull_meV_per_atom": 64, "magnetic_order": "none"}, "notes_on_the_results": {"notes": ["The free electrons' plasma energy is 4.49 eV (4.4 along a, 5.2 along b and 3.7 along c). The plasmon is given for light polarised along b, where the crystal conducts best. That polarisation's ε₁ first rises through zero at 2.16 eV, but with an ε₂ of 9.3 that is too damped to count as a plasmon. The lowest zero that is sharp, or has little loss, is the plasmon at 12.22 eV.", "Up to 8 eV, the mean ε₂ of the transitions between bands has a local peak of 13 at 2.7 eV. For light polarised along b, the ε₂ of the transitions between bands is already over 1 at 0.3 eV, the lowest energy that is looked at, so no onset is given. A clear window, in which it stays under 1 just above the plasmon, is looked for only where the plasmon lies under 5 eV.", "At 633 nm, depending on the polarisation, it reflects 59% along a, 54% along b and 60% along c, a contrast of 6 points.", "The absorption of a small sphere of it in water has no strong, clear peak between 0.5 and 5 eV, but rises to 106 μm² per μm³ by 5 eV. The sphere's plasmon needs ε₁ near −3.5 and a small ε₂.", "From 6.22 eV to 7.27 eV, ε₁ is negative for one polarisation and positive for another, and that is the widest of several such stretches. But to count as hyperbolic it has to be larger in size than ε₂ in both, and no such range is 0.05 eV wide. Within that stretch it comes nearest at 7.00 eV, where ε is −1.2 + 2.5i along a, −1.8 + 3.1i along b and 0.34 + 3.8i along c."]}, "run_times": {"this_property": ["r²SCAN single point with independent-particle optics (8 atoms, 320 k-points, 80-point k-mesh for the optics, 122 bands, k·p interpolation between the k-points): 73 s on 4 vCPUs (AMD EPYC)."]}}